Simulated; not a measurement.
{"formula": "Sr2TiO4", "space_group": "I4/mmm", "property": "core-level binding energy in X-ray photoemission", "of": {"line": "O 1s"}, "method": {"name": "HSE06 without the valence electrons' spin–orbit coupling, with a core electron taken out of one atom in a supercell of 63 atoms, and the valence electrons relaxed (ΔSCF)", "program": "dft", "known_error": "In our tests without moments, this calculation in HSE06 missed 25 measured lines of B to Ti by 0.45 eV on average, mostly on the low side."}, "notes": ["The hole leaves the supercell charged. The DFT code adds 0.48 eV for its periodic images, with the electrons' permittivity of 4.4 to 4.6 that it gives in r²SCAN.", "Counted from the valence band's top, an energy tells as much of that top as of the atom's charge, and a spectrum that is counted from the Fermi level would lie higher.", "The sites of O are numbered as the structure lists them, and a value without a site is the mean over its atoms.", "The energies are the calculation's own, with no measured line to set their scale. In the supercell, the DFT code's search for a lower state of the electrons was off. Satellites, vibrations and surfaces are left out.", "The remaining notes are on the crystal's structure and ground state.", "The gap in r²SCAN is typically 20 to 30% too narrow, by our tests."], "caution": "The crystal's structure or ground state is in some doubt; see the notes after the results.", "structure": {"cell": {"a": 3.889, "c": 12.586}, "sites": [["Sr", "4e", 0, 0, 0.3547], ["Ti", "2a", 0, 0, 0], ["O", "4c", 0, 0.5, 0], ["O", "4e", 0, 0, 0.1578]], "relaxed_in": "r²SCAN", "starting_structure": "a measured one from the Crystallography Open Database"}, "values": {"binding_energy_from_the_valence_band_top_eV": 526.18, "binding_energy_from_the_valence_band_top_by_site_eV": {"O1": 526.52, "O2": 525.83}, "counted_from": "the valence band's top"}, "ground_state": {"method": "r²SCAN", "program": "dft", "energy_above_hull_meV_per_atom": 0, "magnetic_order": "none"}, "notes_on_the_results": {"notes": ["The same calculation in plain r²SCAN gives a mean of 527.55 eV. Part of that difference is the core's own, and alike in all of the element's crystals.", "The energies include +0.08 eV, by which a finer search of the k-points moves their zero in the ground state's own functional.", "The remaining notes are on the crystal's structure and ground state.", "Learned potentials relaxed some other structures of this formula and put them higher, and DFT didn't calculate them, so one may still be lower."]}, "run_times": {"this_property": ["HSE06 single point (7 atoms, 36 k-points): 6 s on 16 vCPUs (AMD EPYC).", "r²SCAN DFPT permittivity and Born charges with their ground state (7 atoms, 243 k-points, 400-point k-mesh for the field's response in a reduced basis): 45 s on 16 vCPUs (AMD EPYC).", "pydefect, image-charge correction: 4 s on 4 vCPUs (AMD EPYC).", "HSE06 ΔSCF core-level binding energy from a ground state and a spin-polarised core-hole run, 2 runs (63 atoms, 4 k-points): 7.7 to 9.6 min each on 16 vCPUs (AMD EPYC).", "r²SCAN single point (7 atoms, 36 k-points): 3 s on 4 vCPUs (AMD EPYC).", "r²SCAN ΔSCF core-level binding energy from a ground state and a spin-polarised core-hole run, 2 runs (63 atoms, 4 k-points): 22 to 29 s each on 16 vCPUs (AMD EPYC).", "Together these used 5.1 vCPU-hours."]}}